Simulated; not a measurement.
{"formula": "C14H16CoO9", "space_group": "P-1", "property": "effective masses", "method": {"name": "r²SCAN+rVV10 without spin–orbit coupling or phonons, as the bare bands' conductivity masses, averaged over each edge's carriers at 300 K", "program": "The DFT code and BoltzTraP2 26.3.1"}, "notes": ["A carrier's mass is the harmonic mean over directions.", "The distance to the next band is the least at one k-point, among the states within 0.1 eV of the edge.", "The moments are held in their order, which a real crystal may have lost at 300 K. Another order, even of nearly the same energy, can halve or double a heavy mass.", "Values are capped at 50 mₑ. A heavier mass is only rough, and the interpolation's noise can make it far too light.", "The remaining notes are on the crystal's structure and ground state.", "Without a U, the gap in r²SCAN+rVV10 of a compound with moments on an open d shell can be several times too narrow.", "r²SCAN+rVV10 can choose the wrong magnetic order, or give one to a crystal that really has none."], "caution": "Some of these results are doubtful; see the notes after them.", "structure": {"cell": {"a": 4.647, "b": 5.56, "c": 26.436, "alpha": 89.32, "beta": 90.49, "gamma": 85.87}, "sites": [["Co", "1a", 0, 0, 0], ["Co", "1f", 0.5, 0, 0.5], ["H", "2i", 0.049, 0.5333, 0.6384], ["H", "2i", 0.0461, 0.2955, 0.5056], ["H", "2i", 0.0502, 0.8673, 0.875], ["H", "2i", 0.0641, 0.4157, 0.2764], ["H", "2i", 0.0588, 0.1761, 0.8064], ["H", "2i", 0.0689, 0.9391, 0.4331], ["H", "2i", 0.1808, 0.5402, 0.9644], ["H", "2i", 0.2782, 0.379, 0.4652], ["H", "2i", 0.2006, 0.6351, 0.0967], ["H", "2i", 0.2497, 0.5464, 0.1952], ["H", "2i", 0.3088, 0.6801, 0.6747], ["H", "2i", 0.2722, 0.3231, 0.7279], ["H", "2i", 0.3148, 0.7213, 0.4288], ["H", "2i", 0.385, 0.737, 0.3426], ["H", "2i", 0.3765, 0.8104, 0.1419], ["H", "2i", 0.4114, 0.7311, 0.9686], ["C", "2i", 0.1656, 0.6976, 0.6416], ["C", "2i", 0.2051, 0.0818, 0.3138], ["C", "2i", 0.2024, 0.8484, 0.8442], ["C", "2i", 0.2075, 0.2538, 0.2759], ["C", "2i", 0.2079, 0.0168, 0.8062], ["C", "2i", 0.3486, 0.721, 0.5949], ["C", "2i", 0.3927, 0.8703, 0.3124], ["C", "2i", 0.4023, 0.6441, 0.8439], ["C", "2i", 0.4, 0.2208, 0.235], ["C", "2i", 0.4032, 0.3908, 0.1948], ["C", "2i", 0.4059, 0.9893, 0.766], ["C", "2i", 0.4084, 0.7007, 0.108], ["C", "2i", 0.4175, 0.1619, 0.7266], ["C", "2i", 0.485, 0.1353, 0.9329], ["O", "2i", 0.0304, 0.0966, 0.3547], ["O", "2i", 0.2339, 0.6784, 0.9837], ["O", "2i", 0.2348, 0.1849, 0.9495], ["O", "2i", 0.2495, 0.3187, 0.5001], ["O", "2i", 0.2183, 0.8375, 0.4515], ["O", "2i", 0.2695, 0.8834, 0.5628], ["O", "2i", 0.3475, 0.0439, 0.0535], ["O", "2i", 0.379, 0.492, 0.884], ["O", "2i", 0.4336, 0.4247, 0.4083]], "relaxed_in": "r²SCAN+rVV10", "starting_structure": "a measured one from the Crystallography Open Database"}, "values": {"electron_mass_mₑ": "over 50", "electron_masses_by_direction_mₑ": {"at 2° from a": "over 50", "at 2° from the normal to the ac plane": "over 50", "along c": "over 50"}, "electron_mass_within_layers_mₑ": "over 50", "electron_density_of_states_mass_mₑ": 9.9, "effective_density_of_conduction_states_at_300_K_per_cm3": 7.8e+20, "distance_to_the_next_conduction_band_of_its_spin_eV": 0.21, "hole_mass_mₑ": "over 50", "hole_masses_by_direction_mₑ": {"at 2° from the normal to the ac plane": "over 50", "at 2° from a": "over 50", "along c": "over 50"}, "hole_mass_within_layers_mₑ": "over 50", "hole_density_of_states_mass_mₑ": 12, "effective_density_of_valence_states_at_300_K_per_cm3": 1e+21, "distance_to_the_next_valence_band_of_its_spin_eV": 0.09}, "ground_state": {"method": "r²SCAN+rVV10", "program": "dft", "energy_above_hull_meV_per_atom": 166, "magnetic_order": "antiferromagnetic", "kind_of_order_is_decided_in_this_method": false}, "notes_on_the_results": {"notes": ["Electrons: 51 mₑ at 2° from a, 170 at 2° from the normal to the ac plane and over 100000 along c, with a harmonic mean of 120. Within the layers the mass runs from 51 mₑ along a to 1200 at 11° from [01−1], with a harmonic mean of 98. Their density-of-states mass, with all bands and valleys, is 9.92 mₑ. At the edge's own wavevector, the next band of its spin lies 0.23 eV higher. Among the states within 0.1 eV of the edge, that vertical distance falls to about 0.21 eV.", "Holes: 230 mₑ at 2° from the normal to the ac plane, 1100 at 2° from a and over 100000 along c, with a harmonic mean of 580. Within the layers the mass runs from 1100 mₑ at 7° from a to 1700 at 11° from [1−11], with a harmonic mean of 1300. Their density-of-states mass, with all bands and valleys, is 11.9 mₑ. At the edge's own wavevector, the next band of its spin lies 0.09 eV lower. Among the states within 0.1 eV of the edge, that vertical distance is no smaller.", "The gap of these bands, 1.58 eV, is well under HSE06's, 3.67, but HSE06 can overstate the gaps of such compounds, so either may be the nearer.", "The magnetic cell is twice as large as the crystal's primitive cell. That folds the bands, so the next band can be the same one, brought from another wavevector.", "The remaining notes are on the crystal's structure and ground state.", "Its volume ends 5% smaller than in the measured structure from which it began. The calculation leaves out thermal and zero-point expansion."], "on_the_method": {"known_error": "We have no test on magnets or on bands as narrow as its electrons' and holes', whose masses depend strongly on the functional, and whose real carriers often hop as small polarons."}}, "run_times": {"this_property": ["r²SCAN+rVV10 single point with band energies, 6 runs (160 atoms, 48 k-points, spin-polarised): from 5.7 min (bands at 26 k-points) to 14 min (bands at 160 k-points) on 16 vCPUs (AMD EPYC), summing to 59 min.", "BoltzTraP2, band interpolation and Boltzmann transport (160 atoms, 12 bands, 26 irreducible k-points): 3 s on 4 vCPUs (AMD EPYC).", "Together these used 16 vCPU-hours."]}}